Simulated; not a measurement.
{"formula": "NaTlPu2Cl8", "space_group": "P2/m", "property": "electric field gradients and quadrupole couplings", "method": {"name": "r²SCAN+U (U = 1 eV on Pu)", "program": "dft", "known_error": "In our tests on 74 crystals, none a known magnet or with a U, 83 quadrupole couplings lay typically 10% from the measured ones, but small ones can be far off, and in four salts with nearly degenerate d orbitals Fe's Mössbauer splittings were mostly 1.6 to 3 times too large."}, "notes": ["The gradients are for atoms at rest. Vzz is the tensor's principal value of largest size. A coupling is the size of eQVzz/h, for the isotope's tabulated quadrupole moment Q (Stone, IAEA, INDC(NDS)-0833, 2021). A site's number counts its element's sites in the structure's order.", "Spin–orbit coupling is left out, which can move the gradients at and beside Tl and Pu. In our tests it moved some heavy elements' by next to nothing, and Bi's in Bi₂Se₃ by over half.", "We haven't compared a gradient at Tl with measurement, so the known error doesn't cover it.", "The gradients are those of the magnetic state, whose order, uneven filling of the orbitals or slight distortion can give a site a gradient or an asymmetry that the structure's symmetry forbids. Where it makes a site's atoms differ, the largest is given. An NQR line leaves out the hyperfine field of that order, which would split it.", "The remaining notes are on the crystal's structure and ground state.", "With spin–orbit coupling a gap in r²SCAN+U is usually too narrow, so it needn't be nearer the real one than the gap without.", "r²SCAN+U can choose the wrong magnetic order, or give one to a crystal that really has none."], "caution": "Some of these results are doubtful; see the notes after them.", "values": {"sites": {"Na": {"Vzz_1e21_V_per_m2": 0.9, "asymmetry": 0.34, "isotope": "23Na", "quadrupole_coupling_size_MHz": 2.26, "highest_NQR_line_MHz": 1.15}, "Tl": {"Vzz_1e21_V_per_m2": 8.26, "asymmetry": 0.66}, "Pu": {"Vzz_1e21_V_per_m2": null}, "Cl1": {"Vzz_1e21_V_per_m2": -6.31, "asymmetry": 0.09, "Vzz_axis": "at 88° to its shortest bond (to Pu)", "isotope": "35Cl", "quadrupole_coupling_size_MHz": 12.5, "highest_NQR_line_MHz": 6.24}, "Cl2": {"Vzz_1e21_V_per_m2": -4.72, "asymmetry": 0.49, "Vzz_axis": "at 86° to its shortest bond (to Pu)", "isotope": "35Cl", "quadrupole_coupling_size_MHz": 9.33, "highest_NQR_line_MHz": 4.85}, "Cl3": {"Vzz_1e21_V_per_m2": 4.6, "asymmetry": 0.41, "Vzz_axis": "towards a neighbouring Pu", "isotope": "35Cl", "quadrupole_coupling_size_MHz": 9.08, "highest_NQR_line_MHz": 4.67}}}, "structure": {"cell": {"a": 6.619, "b": 8.678, "c": 6.674, "beta": 93.46}, "sites": [["Na", "1a", 0, 0, 0], ["Tl", "1b", 0, 0.5, 0], ["Pu", "2l", 0.5, 0.244, 0.5], ["Cl", "2m", 0.2795, 0, 0.6482], ["Cl", "2n", 0.2826, 0.5, 0.6249], ["Cl", "4o", 0.2566, 0.2254, 0.1666]], "relaxed_in": "r²SCAN+U (U = 1 eV on Pu)", "starting_structure": "a calculated one from the Alexandria database"}, "ground_state": {"method": "r²SCAN+U", "program": "dft", "energy_above_hull_meV_per_atom": 62, "magnetic_order": "antiferromagnetic"}, "notes_on_the_results": {"notes": ["In 10²¹ V/m², Vzz comes out as +35.2 (asymmetry 0.83) at Pu. That isn't given as a value, since the f shell may be partly filled, and this calculation can't be relied on for which of its orbitals are filled.", "By Löwdin's projections, Cl1's p orbital along the axis of Vzz holds 1.86 electrons, and the two across it 1.78 each on average; Cl2's p orbital along the axis of Vzz holds 1.85 electrons, and the two across it 1.77 each on average; Cl3's p orbital along the axis of Vzz holds 1.77 electrons, and the two across it 1.86 each on average. These counts move charge from anions to cations, so they compare only between sites with like neighbours, and to about 0.03 electron. In our tests an imbalance of under 0.2 electron followed the gradient poorly.", "Where the asymmetry is near 1, Vzz's sign and axis say little.", "The remaining notes are on the crystal's structure and ground state.", "The ground state's moments on plutonium are the spins alone, without the orbital moments that spin–orbit coupling brings. The real moments on plutonium, and their order, may be quite different, or they may vanish.", "The electrons with a U may settle in several states, and this is the lowest that a search found in this cell."]}, "run_times": {"this_property": ["r²SCAN+U single point with electric field gradients (12 atoms, 96 k-points, spin-polarised): 72 s on 16 vCPUs (Intel Xeon).", "r²SCAN+U single point (12 atoms, 96 k-points, spin-polarised): 36 s on 16 vCPUs (AMD EPYC).", "Together these used 29 vCPU-minutes."]}}